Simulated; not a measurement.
{"film": "fluorosilicate glass (SiOF) with 7% F", "guest": "Ta", "charge": "+1", "method": "Plane-wave PAW DFT in our DFT code, at Γ, in fixed periodic cells with one added atom of the guest. Many starts were proposed by a learned potential, and r²SCAN found every structure here, with a cutoff of 330 eV, coarse grids and a held total spin. Energies are single points at those structures, with a free spin and the program's search for lower electronic states, in r²SCAN, r²SCAN+rVV10 and PBEsol at 570 eV, and in HSE06 and DD-PBE0 at 510 eV. (The cutoffs are smooth, and the program's warnings quote their upper ends, 10% higher.) Another method may prefer another site, spin or path than r²SCAN's. DD-PBE0 is PBE0 with 1/ε∞ of exact exchange, here 0.48. A full shell with a wide gap was tested for a magnetic state only in r²SCAN. There is no spin–orbit coupling, and no thermal or zero-point term. A cell's highest filled and lowest empty Kohn–Sham levels are given where they lie at the guest, shifted for its images, which can put them outside the gap.", "cells": "The film is modelled by 5 periodic cells, with no surface, which were chosen from 12 for a low energy and a wide gap. Each was built from chosen groups, with no dangling bond, by Wooten, Winer and Weaire's bond switching on our own rough springs, at a chosen 2.1 g/cm³, so its chemistry is assumed, and a deposited film has more defects. The learned potential PET-MAD-S 1.6 then relaxed each, with or without a brief anneal, and kept whichever of 50 or more local disturbances lowered it, and r²SCAN+rVV10 relaxed it to zero stress. This record uses 3 of them.", "check_against_measurements": "This film and charge haven't been checked. In the method's main check, which it missed, singly charged ions' barriers in SiO₂ and As₂Se₃ were about a quarter too low. Six looser comparisons were from 56% too low to 31% too high, and four disputed or doubtful measurements were missed by factors of 2 to 9.", "known_errors": "Cells' barriers scatter by a median 21% of their mean. A missed chain leaves a barrier too high, and a missed site too low. Searched twice as hard from another seed, 11 barriers under 2.8 eV moved by a mean of 7% (37% at worst). Higher ones are usually too high: 11 moved by a mean of 12% (39% at worst), mostly downwards. The RPA, at r²SCAN's structures, differed from 113 full shells' barriers by a mean of 4%, and VASP's r²SCAN from 14 barriers by 1%. In cells four times as large, 9 barriers at charge +1 moved by a mean of 1.4%, and 3 other saddles weren't found again. Real films have rarer and deeper traps, and other defects, than a few small cells do.", "film_alone": {"atoms_in_a_cell": {"Si": 36, "F": 8, "O": 68}, "density_g_per_cm3": 2.2, "r²SCAN_permittivity_at_Γ_as_a_median_of_three_cells": {"static": 3.58, "optical": 2.07}, "gap_at_Γ_eV": {"r²SCAN": 6.57, "r²SCAN+rVV10": 6.45, "PBEsol": 5.86, "HSE06": 7.68, "DD-PBE0": 10.86}}, "definitions": "A cell's barrier is the highest top on the lowest chain of hops found that takes the guest from its lowest site to a site at least 10 Å away, and counts from the lowest site. The search, in r²SCAN, pulled the guest from the low sites in many directions, ran elastic bands between some of them, converged the saddles that mattered, and relaxed to both sides of each. The other methods were run only at the first site and r²SCAN's one or two highest tops, so they can miss their own highest. It's that atom's own barrier, with no field and no other defect. The charge is the whole cell's, and the barrier has no correction for its images. The film's strain energy is that of its atoms as they stand, with the guest taken away, over the untouched film. Its lasting change compares the last site with the first, each emptied and relaxed. Two of the film's atoms count as bonded up to 0.33 Å over their covalent radii's sum, unless both are Si, Ge, B or P and they share two or more N, O or C neighbours. A bond is listed as broken or made only if their distance also changes by over 0.5 Å, and a metal's contacts with metals, Si or Ge aren't listed.", "this_charge's_mean_energy_over_the_stablest_at_mid-gap_eV": {"HSE06": 0.03}, "mean_barrier_eV": {"r²SCAN": 3.59, "r²SCAN+rVV10": 3.56, "PBEsol": 3.41, "HSE06": 3.69, "DD-PBE0": 3.88}, "methods_spread_percent_of_r²SCAN's": 13, "methods_agree_on_the_cells'_order": false, "rates": {"about": "log₁₀ of the rate a second of such a move, from each method's mean barrier, with an assumed prefactor of 10¹³ a second, no field, and the film and the charge unchanged. An error of 0.2 eV is 1.5 powers of ten at 400 °C.", "100 °C": {"r²SCAN": -35.5, "r²SCAN+rVV10": -35.1, "PBEsol": -33.1, "HSE06": -36.8, "DD-PBE0": -39.4, "r²SCAN's_slowest_and_fastest_cells": [-37.7, -32.0]}, "400 °C": {"r²SCAN": -13.9, "r²SCAN+rVV10": -13.7, "PBEsol": -12.5, "HSE06": -14.6, "DD-PBE0": -16.0, "r²SCAN's_slowest_and_fastest_cells": [-15.1, -11.9]}}, "by_cell": {"cell 1": {"search": "687 pulls (254 of them drawing together atoms of the film that had lost a bond) and 26 bands met 434 sites and 32 converged saddles, in 30,325 force calls, of which the last 7,389 gained little or nothing.", "barrier_eV": {"r²SCAN": 3.68, "r²SCAN+rVV10": 3.67, "PBEsol": 3.36, "HSE06": 3.76, "DD-PBE0": 4.18}, "r²SCAN": {"lowest_site": {"film's_bonds_changed": {"broken": {"Si–F": 1}, "made": {"Si–Si": 1}}, "neighbours_Å": "O 1.84, O 1.86, F 1.88, O 2.23, O 2.46, Si 2.68", "cell's_moment_μB": 0, "highest_filled_level": {"over_the_film's_valence_edge_eV": -0.02, "share_on_the_guest": 0.3}, "lowest_empty_level": {"over_the_film's_valence_edge_eV": 3.57, "share_on_the_guest": 0.59}, "film's_strain_energy_eV": 16.13, "atoms_within_3.6_Å_of_the_guest_xyz": "O 0.59 -0.49 1.67; O 1.66 -0.31 -0.79; F -0.91 1.44 0.80; O -1.85 0.15 -1.24; O -0.02 1.65 -1.82; Si -0.93 -2.46 -0.52; Si -1.36 1.06 -2.54; Si 3.23 -0.43 -0.32; Si 0.80 -0.25 3.29; O -0.21 -2.94 -1.89; Si -3.21 -0.88 -1.17; O -2.54 -2.30 -0.84"}, "highest_top": {"distance_from_the_lowest_site_Å": 2.5, "film's_bonds_changed_since_then": {"broken": {"Si–Si": 1}, "made": {"Si–O": 1}}, "neighbours_Å": "O 1.87, F 1.88, O 1.94, O 2.22, Si 2.99, Si 3.29", "guest's_Bader_charge_e": 2.57, "cell's_moment_μB": 0, "highest_filled_level": {"over_the_film's_valence_edge_eV": 1.11, "share_on_the_guest": 0.19}, "lowest_empty_level": {"over_the_film's_valence_edge_eV": 3.05, "share_on_the_guest": 0.58}, "film's_strain_energy_eV": 17.11}, "hops": [{"top_eV": 3.68, "top_is": "the highest point of a pull or a band, as no saddle converged", "neighbours_at_the_top_Å": "O 1.87, F 1.88, O 1.94, O 2.22, Si 2.99, Si 3.29", "next_site_eV": 1.3, "neighbours_there_Å": "O 1.80, F 1.84, O 2.34, O 2.56, Si 2.76, O 2.90", "guest_moves_Å": 1.7, "film's_largest_move_Å": 4.1, "lesser_sites_passed": 2}, {"top_eV": 3.08, "neighbours_at_the_top_Å": "O 1.81, F 2.17, O 2.23, O 2.37, Si 2.59", "next_site_eV": 1.62, "neighbours_there_Å": "O 1.84, O 1.92, F 2.39, Si 2.40, O 2.55", "guest_moves_Å": 0.7, "film's_largest_move_Å": 2.0, "lesser_sites_passed": 1}, {"top_eV": 2.85, "neighbours_at_the_top_Å": "O 1.76, O 2.25, F 2.36, Si 2.39, O 2.43, Si 2.65, O 2.76", "next_site_eV": 1.47, "neighbours_there_Å": "O 1.85, O 1.89, O 1.94, O 2.28, Si 2.70, O 2.77", "guest_moves_Å": 2.3, "film's_largest_move_Å": 2.3, "lesser_sites_passed": 8}, {"top_eV": 2.74, "neighbours_at_the_top_Å": "O 1.82, O 2.23, O 2.26, Si 2.34", "next_site_eV": 2.24, "neighbours_there_Å": "O 1.87, O 1.90, O 2.23, O 2.35, Si 2.47, Si 2.75", "guest_moves_Å": 3.8, "film's_largest_move_Å": 2.2, "lesser_sites_passed": 4}, {"top_eV": 3.13, "neighbours_at_the_top_Å": "O 1.86, O 2.32, O 2.36, Si 2.51, O 2.55, O 2.60, Si 2.67", "guest_moves_Å": 0.8, "film's_largest_move_Å": 1.4}, {"top_eV": 2.65, "neighbours_at_the_top_Å": "O 1.86, O 2.17, O 2.40, Si 2.45, O 2.87", "next_site_eV": 2.73, "neighbours_there_Å": "O 1.89, O 2.23, O 2.26, O 2.33, Si 2.48", "guest_moves_Å": 3.1, "film's_largest_move_Å": 1.6, "lesser_sites_passed": 3}], "film's_bonds_changed_at_the_end": {"broken": {"Si–O": 1, "Si–Si": 1}, "made": {"Si–F": 1, "Si–O": 2}}, "lasting_change_in_the_film_eV": -8.63}}, "cell 2": {"search": "441 pulls (124 of them drawing together atoms of the film that had lost a bond) and 24 bands met 311 sites and 26 converged saddles, in 22,598 force calls, of which the last 7,665 gained little or nothing.", "barrier_eV": {"r²SCAN": 3.76, "r²SCAN+rVV10": 3.75, "PBEsol": 3.5, "HSE06": 3.88, "DD-PBE0": 3.9}, "r²SCAN": {"lowest_site": {"film's_bonds_changed": {"broken": {"Si–O": 3}}, "neighbours_Å": "O 1.86, O 1.87, O 1.89, O 2.08", "guest's_Bader_charge_e": 2.49, "cell's_moment_μB": 0, "highest_filled_level": {"over_the_film's_valence_edge_eV": 2.06, "share_on_the_guest": 0.29}, "lowest_empty_level": {"over_the_film's_valence_edge_eV": 4.12, "share_on_the_guest": 0.4}, "film's_strain_energy_eV": 14.79, "atoms_within_3.6_Å_of_the_guest_xyz": "O 0.20 0.32 -1.82; O -0.41 1.52 1.01; O -1.29 -1.38 0.09; O 0.91 -1.11 1.51; Si 2.43 -0.68 0.62; O 2.19 2.19 -0.17; F 0.79 -2.88 -1.18; Si 1.43 0.36 -2.91; Si -0.89 2.01 2.51; Si -2.33 -2.33 -0.71; O 2.56 1.10 2.11"}, "highest_top": {"distance_from_the_lowest_site_Å": 1.6, "film's_bonds_changed_since_then": {"broken": {"Si–O": 1}, "made": {"Si–O": 2}}, "guest's_Bader_charge_e": 2.03, "cell's_moment_μB": 0.0, "guest's_Hirshfeld_moment_μB": 0.24, "highest_filled_level": {"over_the_film's_valence_edge_eV": 2.96, "share_on_the_guest": 0.52}, "lowest_empty_level": {"over_the_film's_valence_edge_eV": 4.12, "share_on_the_guest": 0.43}, "film's_strain_energy_eV": 12.77}, "hops": [{"top_eV": 3.76, "next_site_eV": 1.99, "neighbours_there_Å": "O 1.83, O 1.85, O 2.04, O 2.05, Si 2.60", "guest_moves_Å": 3.0, "film's_largest_move_Å": 2.5, "lesser_sites_passed": 5}, {"top_eV": 3.45, "neighbours_at_the_top_Å": "O 1.85, O 2.04, O 2.15, O 2.26, Si 2.57", "next_site_eV": 1.13, "neighbours_there_Å": "O 1.69, O 2.23, O 2.35, Si 2.64, Si 2.69", "guest_moves_Å": 4.2, "film's_largest_move_Å": 2.8, "lesser_sites_passed": 5}, {"top_eV": 2.88, "neighbours_at_the_top_Å": "O 2.10, F 2.18, O 2.22, O 2.39, O 2.41", "next_site_eV": 0.54, "neighbours_there_Å": "O 1.83, F 1.87, O 1.91, F 2.31, Si 2.64", "guest_moves_Å": 2.5, "film's_largest_move_Å": 2.2, "lesser_sites_passed": 3}, {"top_eV": 2.95, "top_is": "the highest point of a pull or a band, as no saddle converged", "neighbours_at_the_top_Å": "F 1.82, O 1.86, O 1.88, O 2.68, Si 2.75, O 2.81, O 2.96", "next_site_eV": 0.64, "neighbours_there_Å": "O 1.82, F 1.83, O 1.83, Si 2.78", "guest_moves_Å": 1.3, "film's_largest_move_Å": 3.5, "lesser_sites_passed": 1}, {"top_eV": 2.56, "neighbours_at_the_top_Å": "O 1.86, F 2.08, O 2.20, O 2.26, O 2.40, Si 2.41", "next_site_eV": 0.72, "guest_moves_Å": 1.0, "film's_largest_move_Å": 4.0, "lesser_sites_passed": 4}, {"top_eV": 2.65, "neighbours_at_the_top_Å": "O 1.90, O 2.02, O 2.32, O 2.34, Si 2.45", "next_site_eV": 1.07, "neighbours_there_Å": "O 1.85, O 2.20, O 2.23, O 2.25, Si 2.48", "guest_moves_Å": 2.8, "film's_largest_move_Å": 2.1, "lesser_sites_passed": 3}], "film's_bonds_changed_at_the_end": {"broken": {"Si–O": 1}, "made": {"Si–O": 3}}, "lasting_change_in_the_film_eV": 0.0}}, "cell 3": {"search": "489 pulls (173 of them drawing together atoms of the film that had lost a bond) and 21 bands met 361 sites and 20 converged saddles, in 25,070 force calls, of which the last 7,644 gained little or nothing.", "barrier_eV": {"r²SCAN": 3.33, "r²SCAN+rVV10": 3.27, "PBEsol": 3.36, "HSE06": 3.42, "DD-PBE0": 3.55}, "r²SCAN": {"lowest_site": {"film's_bonds_changed": {"broken": {"Si–O": 4}, "made": {"Si–Si": 1, "Si–O": 1}}, "neighbours_Å": "O 1.84, O 1.85, O 1.89, O 2.35, Si 2.59", "guest's_Bader_charge_e": 2.51, "cell's_moment_μB": 0, "highest_filled_level": {"over_the_film's_valence_edge_eV": 0.82, "share_on_the_guest": 0.25}, "lowest_empty_level": {"over_the_film's_valence_edge_eV": 3.52, "share_on_the_guest": 0.47}, "film's_strain_energy_eV": 14.71, "atoms_within_3.6_Å_of_the_guest_xyz": "O -0.16 -0.86 1.62; O 1.80 0.06 -0.42; O -1.01 1.52 0.48; O -1.18 0.44 -1.98; Si -1.42 -2.03 -0.75; Si -2.74 -0.21 -1.54; Si -2.61 1.66 0.70; Si 2.98 1.23 -0.30; O 2.24 2.46 0.43; F -1.53 -3.01 0.50; O -0.15 2.82 -1.98; Si -0.56 -1.77 2.93; O -3.35 0.91 -0.53; Si -0.94 1.81 -2.94"}, "highest_top": {"distance_from_the_lowest_site_Å": 2.0, "film's_bonds_changed_since_then": {"broken": {"Si–Si": 1, "Si–O": 1}, "made": {"Si–O": 3}}, "guest's_Bader_charge_e": 1.84, "cell's_moment_μB": 2.0, "guest's_Hirshfeld_moment_μB": 1.39, "highest_filled_level": {"over_the_film's_valence_edge_eV": 2.74, "share_on_the_guest": 0.68}, "lowest_empty_level": {"over_the_film's_valence_edge_eV": 3.8, "share_on_the_guest": 0.44}, "film's_strain_energy_eV": 10.13}, "hops": [{"top_is": "the highest point of a pull or a band, as no saddle converged", "neighbours_at_the_top_Å": "O 1.85, O 1.89, O 2.04, O 2.26, Si 2.51", "neighbours_there_Å": "O 1.91, O 1.92, O 2.19, Si 2.37, O 2.40, O 2.41", "guest_moves_Å": 1.1, "film's_largest_move_Å": 2.7, "lesser_sites_passed": 1}, {"neighbours_there_Å": "O 1.83, O 2.34, O 2.35, O 2.44, Si 2.51", "guest_moves_Å": 2.2, "film's_largest_move_Å": 2.7}, {"neighbours_at_the_top_Å": "O 2.14, O 2.16, O 2.49, O 2.49", "neighbours_there_Å": "O 1.86, O 1.87, O 1.90, Si 2.67, Si 2.74", "guest_moves_Å": 1.6, "film's_largest_move_Å": 2.6, "lesser_sites_passed": 5}, {"neighbours_at_the_top_Å": "O 1.84, O 2.24, O 2.31, Si 2.45, O 2.54", "neighbours_there_Å": "O 1.86, O 2.16, O 2.29, O 2.33, Si 2.65", "guest_moves_Å": 3.3, "film's_largest_move_Å": 1.7, "lesser_sites_passed": 4}, {"neighbours_at_the_top_Å": "O 1.68, O 2.41, Si 2.56, Si 2.68, O 2.88", "guest_moves_Å": 3.4, "film's_largest_move_Å": 2.5, "lesser_sites_passed": 3}, {"top_is": "the highest point of a pull or a band, as no saddle converged", "neighbours_at_the_top_Å": "O 1.70, O 2.11, O 2.20, O 2.50, Si 2.87", "neighbours_there_Å": "O 1.71, O 1.87, O 2.13, F 2.22, Si 2.46, O 2.53", "guest_moves_Å": 2.6, "film's_largest_move_Å": 1.6, "lesser_sites_passed": 1}], "film's_bonds_changed_at_the_end": {"broken": {"Si–O": 4, "Si–Si": 1}, "made": {"Si–Si": 1, "Si–O": 4}}, "lasting_change_in_the_film_eV": -1.16}}}, "doubts": ["Some of these results are doubtful; see the notes after them."], "notes_on_the_results": {"doubts": ["The highest top in cell 1 is the highest point of a pull or a band, as no saddle converged, so it's rough.", "At the highest top in cell 2, the state in DD-PBE0 has a moment of about 2 μB, but the structure was found with 0.", "At the highest top in cell 2, the program questions the state or energy in DD-PBE0 (uncompensated_moments).", "At the highest top in cell 3, the state in r²SCAN, r²SCAN+rVV10, HSE06 and DD-PBE0 has a moment of about 2 μB, but the structure was found with 0."]}, "run_times": ["further relaxations at one charge, in r²SCAN at the searches' cutoff, in our DFT code, 3 runs (113 atoms): 140 to 169 s each on one H100.", "a stretch of the search for hops, in r²SCAN at the searches' cutoff, in our DFT code, 7 runs (113 atoms): 636 to 2,901 s each on one H100.", "searches for saddles and their ends with a learned potential, and not DFT, 6 runs (113 atoms): 796 to 1,073 s each on one shared H100.", "bands that could complete a lower chain, in r²SCAN at the searches' cutoff, in our DFT code, 4 runs (113 atoms): 37 to 98 s each on one H100.", "single points in r²SCAN, with the search for lower states, in our DFT code, 11 runs (112 to 113 atoms): 101 to 2,325 s each on 8 vCPUs (AMD EPYC 9755).", "single points in r²SCAN, then r²SCAN+rVV10, then PBEsol, with the search for lower states, in our DFT code, 7 runs (113 atoms): 250 to 735 s each on 8 vCPUs (AMD EPYC 9755).", "single points in HSE06, then DD-PBE0, with the search for lower states, in our DFT code, 7 runs (113 atoms): 38 to 56 s each on one H100.", "relaxations of the film with the guest taken out, in r²SCAN at the searches' cutoff, in our DFT code, 3 runs (112 atoms): 381 to 885 s each on 4 vCPUs (AMD EPYC 9755)."]}